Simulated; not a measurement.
{"formula": "Tl2ZrBr5F", "space_group": "I4mm", "property": "electric field gradients and quadrupole couplings", "method": {"name": "r²SCAN+rVV10", "program": "dft", "known_error": "In our tests on 74 crystals, 83 quadrupole couplings of various elements lay typically 10% from the measured ones, and within 25% four times in five, though small ones can be far off."}, "notes": ["The gradients are for atoms at rest. Vzz is the tensor's principal value of largest size. A coupling is the size of eQVzz/h, for the isotope's tabulated quadrupole moment Q (Stone, IAEA, INDC(NDS)-0833, 2021). A site's number counts its element's sites in the structure's order.", "Spin–orbit coupling is left out, which can move the gradients at and beside Tl. In our tests it moved some heavy elements' by next to nothing, and Bi's in Bi₂Se₃ by over half.", "We haven't compared a gradient at Tl with measurement, so the known error doesn't cover it.", "The remaining notes are on the crystal's structure and ground state.", "The gap of a halide in r²SCAN+rVV10 is typically 25 to 35% too narrow, by our tests."], "caution": "The crystal's structure or ground state is in some doubt; see the notes after the results.", "structure": {"cell": {"a": 7.48, "c": 9.688}, "sites": [["Tl", "4b", 0, 0.5, 0], ["Zr", "2a", 0, 0, 0.2559], ["Br", "2a", 0, 0, 0.9859], ["Br", "8c", 0.2494, 0.2494, 0.2464], ["F", "2a", 0, 0, 0.456]], "relaxed_in": "r²SCAN+rVV10", "starting_structure": "a calculated one from the Alexandria database"}, "values": {"sites": {"Tl": {"Vzz_1e21_V_per_m2": 3.26, "asymmetry": 0.04}, "Zr": {"Vzz_1e21_V_per_m2": -11.8, "asymmetry": 0.0, "isotope": "91Zr", "quadrupole_coupling_size_MHz": 50.3, "highest_NQR_line_MHz": 15.1}, "Br1": {"Vzz_1e21_V_per_m2": 4.7, "asymmetry": 0.0, "Vzz_axis": "along c (towards a neighbouring Zr)", "isotope": "79Br", "quadrupole_coupling_size_MHz": 35.1, "highest_NQR_line_MHz": 17.6}, "Br2": {"Vzz_1e21_V_per_m2": 7.29, "asymmetry": 0.54, "Vzz_axis": "towards a neighbouring Zr", "isotope": "79Br", "quadrupole_coupling_size_MHz": 54.4, "highest_NQR_line_MHz": 28.5}, "F": {"Vzz_1e21_V_per_m2": 0.65, "asymmetry": 0.0}}}, "ground_state": {"method": "r²SCAN+rVV10", "program": "dft", "energy_above_hull_meV_per_atom": 63, "magnetic_order": "none"}, "notes_on_the_results": {"notes": ["By Löwdin's projections, Br1's p orbital along the axis of Vzz holds 1.76 electrons, and the two across it 1.82 each on average; Br2's p orbital along the axis of Vzz holds 1.74 electrons, and the two across it 1.81 each on average. These counts move charge from anions to cations, so they compare only between sites with like neighbours, and to about 0.03 electron. In our tests an imbalance of under 0.2 electron followed the gradient poorly.", "The remaining notes are on the crystal's structure and ground state.", "The crystal's relaxation moved far from the starting structure.", "The crystal's strongest bonds, judged by their lengths, formed layers before its relaxation, and now form a three-dimensional network."]}, "run_times": {"this_property": ["r²SCAN+rVV10 single point with electric field gradients (9 atoms, 144 k-points): 24 s on 4 vCPUs (Intel Xeon).", "r²SCAN+rVV10 single point (9 atoms, 144 k-points): 32 s on 4 vCPUs (Intel Xeon).", "Together these used 3.7 vCPU-minutes."]}}